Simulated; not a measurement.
{"formula": "TaRuSb", "space_group": "F-43m", "property": "dielectric response", "method": {"name": "r²SCAN perturbation theory, at 0 K", "program": "dft", "known_error": "In our tests against measurements, in r²SCAN, electronic permittivities over 5, in transition metals' compounds, were typically 16% too high (12 crystals), and static ones from 20 to 40 were 16% off (20, mostly measured at room temperature)."}, "notes": ["In our tests on crystals that have gaps under 1.5 eV and no Pb or Bi, the electronic permittivity was up to 40% off.", "The indices and the reflectance, at normal incidence, hold well below the gap and above the vibrations, and the polarisability is by Clausius and Mossotti's relation.", "The listed frequencies are harmonic, at Γ and transverse, with each degenerate set given once. Stability away from Γ wasn't calculated.", "The static permittivity is for a cell that keeps its shape, so it leaves out any part from a piezoelectric strain.", "The values leave out spin–orbit coupling."], "caution": "Some of these results are doubtful; see the notes after them.", "structure": {"cell": {"a": 6.153}, "sites": [["Ta", "4a", 0, 0, 0], ["Ru", "4c", 0.25, 0.25, 0.25], ["Sb", "4b", 0.5, 0.5, 0.5]], "relaxed_in": "r²SCAN", "starting_structure": "a calculated one from the Materials Project"}, "values": {"static_permittivity": 29.7, "electronic_permittivity": 17.6, "ionic_permittivity": 12.0, "refractive_index": 4.2, "principal_refractive_indices": [4.199, 4.199, 4.199], "birefringence": 0.0, "reflectance_below_the_gap": 0.379, "electronic_polarisability_Å3_per_formula_unit": 11.8, "static_permittivity_tensor": [[29.7, 0, 0], [0, 29.7, 0], [0, 0, 29.7]], "electronic_permittivity_tensor": [[17.6, 0, 0], [0, 17.6, 0], [0, 0, 17.6]], "born_charges_e": [{"site": "Ta", "mean": 4.76}, {"site": "Ru", "mean": -7.21}, {"site": "Sb", "mean": 2.45}], "infrared_active_frequencies_cm-1": [162, 233], "permittivity_that_each_adds": [2.53, 9.5], "other_optical_frequencies_cm-1": [], "highest_polar_longitudinal_frequency_cm-1": 292}, "ground_state": {"method": "r²SCAN", "program": "dft", "energy_above_hull_meV_per_atom": 0, "magnetic_order": "none"}, "notes_on_the_results": {"notes": ["The k-mesh may be coarse for the vibrations. It wasn't refined further, since a small error in their forces would change the static permittivity by under 4%.", "Of the 12.0 that the ions add to the mean permittivity, 9.50 comes from the vibration at 233 cm⁻¹ (kinetic energy 69% Ru and 27% Sb) and 2.53 from that at 162 cm⁻¹ (51% Ta and 43% Sb). The polar vibrations' mean frequency, weighted by what each adds and taken over inverse squares, is 210 cm⁻¹.", "The lowest optical vibration's kinetic energy is 51% Ta and 43% Sb, and the highest one's 69% Ru and 27% Sb.", "The remaining notes are on the crystal's structure and ground state.", "Without spin–orbit coupling, a narrow gap in r²SCAN of a compound of Sb, Te, Hg or Tl can be too wide as well as too narrow."]}, "run_times": {"this_property": ["r²SCAN DFPT Γ-point phonons, permittivity and Born charges with their ground state (3 atoms, 6×6×6 k-mesh, 6×6×6 k-mesh for the density and further k-points of its own for the field's response): 13 s on 4 vCPUs (AMD EPYC)."]}}